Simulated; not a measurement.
{"formula": "Zn3BeTe4", "space_group": "I-42m", "property": "point defect", "of": {"defect": "Be on Zn's site", "site": ["Zn", "4d", 0, 0.5, 0.25]}, "method": {"name": "r²SCAN+rVV10 supercell at one k-point, searched from several starting structures in PBEsol, corrected for its size, and set against HSE06's band edges", "program": "VASP 6.6.1, with our DFT code for the band edges and the permittivity, and pydefect 0.10.1 for the correction"}, "notes": ["Charges from +2 to −2 were calculated, in a supercell of 48 atoms whose images lie 11.2 Å apart. There, at one mean-value k-point, away from Γ, VASP relaxed 14 defect structures with PBEsol, and then, with r²SCAN+rVV10, the best at each charge that the defect held. A relaxation stops, often at its first step in the second functional, once it is predicted to gain under 4 meV more in the first or 8 meV in the second, and that gain is counted. One that runs out of steps may have up to 50 meV left. The size correction (after Kumagai and Oba) uses a static permittivity of 9.8 to 9.9 by axis. Of two sites it is on the one that is lowest at a charge of 0, by 0.07 eV in PBEsol. Its other charges were started only there, and on another site its levels may differ.", "An electron that might trap itself beside it wasn't sought. Only the nearest neighbours are listed, so longer bonds may be left out. HSE06 often makes so wide a gap too narrow, by a few tenths of an eV or, in the widest, by over 2 eV, so levels may lie further from one edge or both than is given, and one just inside the true gap may be missed. The edges' error also passes into the formation energies of charged states, and of those with a shallow or localised carrier.", "The remaining notes are on the crystal's structure and ground state.", "The gap in r²SCAN+rVV10 is typically 20 to 30% too narrow, by our tests.", "With spin–orbit coupling a gap in r²SCAN+rVV10 is usually too narrow, so it needn't be nearer the real one than the gap without."], "values": {"host_band_gap_eV": 2.78, "stable_charges": [0], "transition_levels": [], "formation_energy_with_fermi_level_at_valence_band_top_eV": {"0": 0.04}, "formation_energy_with_fermi_level_in_mid_gap_eV": 0.04, "growth_for_these_energies": {"favours_the_defect": "most", "chemical_potentials_from_elements_at_0_K_eV": {"Be": 0.0, "Zn": -0.15}, "in_equilibrium_with": ["the phases into which the crystal would decompose, in its place", "solid BeTe from the Materials Project", "solid ZnTe from the Materials Project"]}}, "structure": {"cell": {"a": 5.972, "c": 11.918}, "sites": [["Zn", "2a", 0, 0, 0], ["Zn", "4d", 0, 0.5, 0.25], ["Be", "2b", 0, 0, 0.5], ["Te", "8i", 0.2368, 0.2368, 0.3802]], "relaxed_in": "r²SCAN+rVV10", "starting_structure": "a calculated one from the Alexandria database"}, "ground_state": {"method": "r²SCAN+rVV10", "program": "our DFT code", "energy_above_hull_meV_per_atom": 6, "magnetic_order": "none"}, "notes_on_the_results": {"notes": ["Aligned by the mean electrostatic potential, HSE06's valence-band top lies 0.26 eV below r²SCAN+rVV10's, and its conduction-band bottom 0.23 eV above r²SCAN+rVV10's, whose gap is 2.29 eV with the supercell's settings. These values leave out spin–orbit coupling, which narrows the ground state's gap by 0.27 eV. Unless it is said below, a deep level stays put while those edges move, so its depth changes by that edge's shift.", "The defect is neutral at every Fermi level, with no level in the gap.", "At a charge of 0, it has 4 Te at 2.48 Å, where Zn had 4 Te at 2.62 Å.", "These energies put the crystal 6 meV per atom above its competing phases of other formulas, which is within the functional's error, so it is taken as level with them, which narrows the chemical potentials' range or fixes them."], "on_the_method": {"known_error": "This sort of defect wasn't checked systematically, but donors' levels deeper than 0.1 eV were 0.4 eV from measured ones on average, and anion vacancies' 0.6 eV; formation energies were 0.5 eV off for Schottky and Frenkel pairs, nearly all in halides, and a like calculation of neutral oxygen vacancies was 0.8 eV off."}}, "run_times": {"this_property": ["Our DFT code, r²SCAN single point, 2 runs (8 atoms): 8 s (200 k-points) and 13 s (75 k-points) on 4 vCPUs.", "Our DFT code, r²SCAN single point with band energies, 2 runs (8 atoms, 75 k-points): 8 s (bands at 25 k-points) and 21 s (bands at 49 k-points) on 4 vCPUs.", "Our DFT code, HSE06 single point with band energies (8 atoms, 75 k-points, bands at 4 k-points): 79 s on 16 vCPUs (AMD EPYC).", "Our DFT code, r²SCAN single point with band energies (8 atoms, 5×5×5 k-mesh, bands at 4 k-points): 10 s on 4 vCPUs (AMD EPYC).", "Our DFT code, r²SCAN DFPT Γ-point phonons, permittivity and Born charges with their ground state (8 atoms, 75 k-points, 7×7×7 k-mesh for the density and further k-points of its own for the field's response): 51 s on 16 vCPUs (AMD EPYC).", "pydefect, finite-size charge corrections, 11 runs: 2 to 3 s each on 4 vCPUs (AMD EPYC), summing to 24 s.", "Its runs, timed or not, include those on the perfect crystal, and any on an element, but not those behind its hull of competing phases."]}}